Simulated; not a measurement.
{"formula": "Cs3WH8", "space_group": "I-42m", "property": "relaxed structure and formation energy", "method": {"name": "r²SCAN", "program": "dft", "known_error": "On compounds other than oxides and halides in our tests, it missed measured formation enthalpies by 0.06 eV per atom and volumes by 1.6% on average. Its competing phases and elements may have used any of our builds. Put on one zero, their energies agreed within 0.13 meV per atom in nine of ten, but about one magnetic run in fifty ended in another state."}, "notes": ["A learned potential took the relaxation's first steps, and DFT finished it. No distortion of lower symmetry was looked for, except any that an order of spins or orbitals brings, so the crystal may be unstable against one.", "The values with spin–orbit coupling rest on a further run, with no atom moved and the spins started along c. All the others leave it out.", "The hull is built from a list of measured and predicted phases of these elements, in the same method. Most of those were relaxed by a learned potential and then loosely by DFT, which in a few left the potential's cell as it was.", "In our tests the cohesive energies of 22 transition metals missed by 0.4 eV per atom on average, and a compound carries its elements' errors in proportion.", "The formation energy leaves out zero-point energy, which matters with so much hydrogen.", "A label such as Cs1 counts that element's sites, in the structure's order.", "The formation energy is relative to bcc Cs, bcc W and H₂ molecules.", "Our list of phases has no other structure of this formula, so none was compared.", "Its gap is called direct or indirect in the zone of the magnetic cell, which is twice as large as the crystal's primitive cell and folds its bands.", "r²SCAN can choose the wrong magnetic order, or give one to a crystal that really has none."], "caution": "Some of these results are doubtful; see the notes after them.", "structure": {"cell": {"a": 6.94, "c": 8.749}, "sites": [["Cs", "2a", 0, 0, 0], ["Cs", "4d", 0, 0.5, 0.25], ["W", "2b", 0, 0, 0.5], ["H", "8i", 0.1005, 0.1005, 0.3331], ["H", "8i", 0.1787, 0.1787, 0.5535]], "relaxed_in": "r²SCAN", "before_relaxation": {"source": "a guess, made by putting other elements into another crystal's structure, and relaxing or resizing it with learned potentials", "space_group": "I-42m", "cell": {"a": 6.883, "c": 8.682}, "sites": [["Cs", "2a", 0, 0, 0], ["Cs", "4d", 0, 0.5, 0.25], ["W", "2b", 0, 0, 0.5], ["H", "8i", 0.1033, 0.1033, 0.3352], ["H", "8i", 0.1782, 0.1782, 0.556]]}}, "values": {"formation_energy_eV_per_atom": -0.254, "energy_above_hull_meV_per_atom": 0, "cohesive_energy_eV_per_atom": 2.65, "band_gap_eV": 1.68, "gap_is_direct": false, "least_direct_gap_eV": 1.77, "density_g_per_cm3": 4.66, "volume_Å3_per_atom": 17.56, "magnetic_order": "antiferromagnetic", "kind_of_order_is_decided_in_this_method": true, "net_moment_μB_per_formula_unit": 0.0, "formation_energy_with_spin_orbit_eV_per_atom": -0.25, "band_gap_with_spin_orbit_eV": 1.66, "dimensions_of_bonding": 3, "is_polar": false, "nearest_neighbours_Å": {"W–H": 1.76, "Cs–H": 2.95}, "neighbours": {"Cs1": "8 H (4 at 3.08 and 4 at 3.19 Å)", "Cs2": "8 H (4 at 2.95 and 4 at 3.08 Å)", "W": "8 H (4 at 1.76 and 4 at 1.81 Å) [WH₈ triangular dodecahedron]", "H1": "1 W at 1.76 Å and 3 Cs (2 at 2.95 and 1 at 3.08 Å)", "H2": "1 W at 1.81 Å and 3 Cs (2 at 3.08 and 1 at 3.19 Å)"}, "lowest_mixture_of_other_formulas": [{"formula": "Cs3WH7", "space_group": "Fmm2", "share_of_atoms": 0.917, "formation_energy_eV_per_atom": -0.193, "structure_is_from": "Alexandria"}, {"formula": "H2", "share_of_atoms": 0.083}], "energy_above_that_mixture_meV_per_atom": -78}, "notes_on_the_results": {"notes": ["The relaxed crystal is itself among the listed phases, one built by analogy with a form of Cs₃MoH₈.", "Where a spin is spread over several atoms, as here, the gap in r²SCAN was typically about half of HSE06's in our tests."]}, "run_times": {"relaxation_and_ground_state": ["The learned potential PET-MAD, first guess at the structure, which DFT may not use (12 atoms): 16 s on 4 vCPUs (Intel Xeon).", "r²SCAN single point, 8 runs: from 8 s (12 atoms, 3×3×3 k-mesh, light settings) to 29 s (12 atoms, 192 k-points, spin-polarised) on 4 vCPUs (Intel Xeon), summing to 2.5 min.", "r²SCAN single point (24 atoms, 96 k-points, spin-polarised): 14 s on 16 vCPUs (Intel Xeon).", "r²SCAN relaxation (12 atoms, 75 k-points, spin-polarised, 5 steps): 12 s on 16 vCPUs (Intel Xeon).", "r²SCAN single point with band energies, 3 runs (24 atoms, spin-polarised): from 11 s (3×3×3 k-mesh, bands at 12 k-points) to 24 s (96 k-points, bands at 43 k-points) on 16 vCPUs (Intel Xeon), summing to 53 s.", "r²SCAN+SOC single point with band energies (24 atoms, 3×3×3 k-mesh, bands at 12 k-points): 22 s on 16 vCPUs (Intel Xeon).", "Together these used 38 vCPU-minutes."]}}